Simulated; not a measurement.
{"formula": "C5H11IN2OS", "space_group": "P-1", "property": "electric field gradients and quadrupole couplings", "method": {"name": "r²SCAN+rVV10", "program": "dft", "known_error": "In our tests on 74 crystals, 83 quadrupole couplings of various elements lay typically 10% from the measured ones, and within 25% four times in five, though small ones can be far off."}, "notes": ["The gradients are for atoms at rest. Vzz is the tensor's principal value of largest size. A coupling is the size of eQVzz/h, for the isotope's tabulated quadrupole moment Q (Stone, IAEA, INDC(NDS)-0833, 2021). A site's number counts its element's sites in the structure's order.", "Spin–orbit coupling is left out, which can move the gradients at and beside I. In our tests it moved some heavy elements' by next to nothing, and Bi's in Bi₂Se₃ by over half.", "Our tests had no ²H, and no ¹⁴N in a molecule. Where water or a CH₃, NH₃ or NH₄ group turns, a measured coupling is an average, and can be far smaller.", "The remaining notes are on the crystal's structure and ground state.", "In a crystal of molecules, the gap in r²SCAN+rVV10 was typically 35 to 45% narrower than by G₀W₀ in our tests."], "caution": "Some of these results are doubtful; see the notes after them.", "values": {"sites": {"C1": {"Vzz_1e21_V_per_m2": 1.29, "asymmetry": 0.71}, "C2": {"Vzz_1e21_V_per_m2": -2.76, "asymmetry": 0.27}, "C3": {"Vzz_1e21_V_per_m2": 1.3, "asymmetry": 0.28}, "C4": {"Vzz_1e21_V_per_m2": 2.13, "asymmetry": 0.95}, "C5": {"Vzz_1e21_V_per_m2": 3.99, "asymmetry": 0.16}, "H1": {"Vzz_1e21_V_per_m2": 3.2, "asymmetry": 0.19, "isotope": "2H", "quadrupole_coupling_size_MHz": 0.221, "highest_NQR_line_MHz": 0.176}, "H2": {"Vzz_1e21_V_per_m2": 2.77, "asymmetry": 0.04, "isotope": "2H", "quadrupole_coupling_size_MHz": 0.191, "highest_NQR_line_MHz": 0.145}, "H3": {"Vzz_1e21_V_per_m2": 2.74, "asymmetry": 0.04, "isotope": "2H", "quadrupole_coupling_size_MHz": 0.189, "highest_NQR_line_MHz": 0.144}, "H4": {"Vzz_1e21_V_per_m2": 2.69, "asymmetry": 0.19, "isotope": "2H", "quadrupole_coupling_size_MHz": 0.186, "highest_NQR_line_MHz": 0.148}, "H5": {"Vzz_1e21_V_per_m2": 2.85, "asymmetry": 0.09, "isotope": "2H", "quadrupole_coupling_size_MHz": 0.197, "highest_NQR_line_MHz": 0.152}, "H6": {"Vzz_1e21_V_per_m2": 2.67, "asymmetry": 0.03, "isotope": "2H", "quadrupole_coupling_size_MHz": 0.185, "highest_NQR_line_MHz": 0.14}, "H7": {"Vzz_1e21_V_per_m2": 2.71, "asymmetry": 0.09, "isotope": "2H", "quadrupole_coupling_size_MHz": 0.187, "highest_NQR_line_MHz": 0.145}, "H8": {"Vzz_1e21_V_per_m2": 2.67, "asymmetry": 0.09, "isotope": "2H", "quadrupole_coupling_size_MHz": 0.185, "highest_NQR_line_MHz": 0.143}, "H9": {"Vzz_1e21_V_per_m2": 3.78, "asymmetry": 0.12, "isotope": "2H", "quadrupole_coupling_size_MHz": 0.262, "highest_NQR_line_MHz": 0.204}, "H10": {"Vzz_1e21_V_per_m2": 2.66, "asymmetry": 0.08, "isotope": "2H", "quadrupole_coupling_size_MHz": 0.184, "highest_NQR_line_MHz": 0.142}, "H11": {"Vzz_1e21_V_per_m2": 3.81, "asymmetry": 0.12, "isotope": "2H", "quadrupole_coupling_size_MHz": 0.264, "highest_NQR_line_MHz": 0.205}, "O": {"Vzz_1e21_V_per_m2": -14.4, "asymmetry": 0.79, "isotope": "17O", "quadrupole_coupling_size_MHz": 8.92, "highest_NQR_line_MHz": 2.44}, "N1": {"Vzz_1e21_V_per_m2": -6.82, "asymmetry": 0.55, "isotope": "14N", "quadrupole_coupling_size_MHz": 3.37, "highest_NQR_line_MHz": 2.99}, "N2": {"Vzz_1e21_V_per_m2": -6.79, "asymmetry": 0.13, "isotope": "14N", "quadrupole_coupling_size_MHz": 3.36, "highest_NQR_line_MHz": 2.63}, "S": {"Vzz_1e21_V_per_m2": 18.8, "asymmetry": 0.78, "isotope": "33S", "quadrupole_coupling_size_MHz": 31.5, "highest_NQR_line_MHz": 17.3}, "I": {"Vzz_1e21_V_per_m2": 2.99, "asymmetry": 0.38, "Vzz_axis": "at 44° to the line to its nearest atom, an H", "isotope": "127I", "quadrupole_coupling_size_MHz": 49.8, "highest_NQR_line_MHz": 14.5}}}, "structure": {"cell": {"a": 7.274, "b": 8.585, "c": 8.257, "alpha": 114.15, "beta": 89.94, "gamma": 102.24}, "sites": [["C", "2i", -0.0033, 0.244, 0.4705], ["C", "2i", 0.0284, 0.0247, 0.7657], ["C", "2i", 0.133, 0.2048, 0.8852], ["C", "2i", 0.1488, 0.0567, 0.2246], ["C", "2i", 0.3047, 0.9649, 0.5807], ["H", "2i", 0.0425, 0.4796, 0.679], ["H", "2i", 0.0416, 0.2668, 0.9844], ["H", "2i", 0.1775, 0.2859, 0.8125], ["H", "2i", 0.1893, 0.6466, 0.3481], ["H", "2i", 0.2458, 0.0034, 0.1294], ["H", "2i", 0.2603, 0.2027, 0.9542], ["H", "2i", 0.3008, 0.9402, 0.4401], ["H", "2i", 0.3652, 0.1031, 0.6618], ["H", "2i", 0.3817, 0.6384, 0.1221], ["H", "2i", 0.3902, 0.8854, 0.606], ["H", "2i", 0.4592, 0.543, 0.222], ["O", "2i", 0.397, 0.6381, 0.2394], ["N", "2i", 0.0571, 0.6325, 0.3931], ["N", "2i", 0.113, 0.9169, 0.624], ["S", "2i", 0.2148, 0.2695, 0.3893], ["I", "2i", 0.3528, 0.6955, 0.8432]], "relaxed_in": "r²SCAN+rVV10", "starting_structure": "a measured one from the Crystallography Open Database"}, "ground_state": {"method": "r²SCAN+rVV10", "program": "dft", "energy_above_hull_meV_per_atom": 135, "magnetic_order": "none"}, "notes_on_the_results": {"notes": ["By Löwdin's projections, I's p orbital along the axis of Vzz holds 1.86 electrons, and the two across it 1.89 each on average. These counts move charge from anions to cations, so they compare only between sites with like neighbours, and to about 0.03 electron. In our tests an imbalance of under 0.2 electron followed the gradient poorly.", "Where the asymmetry is near 1, Vzz's sign and axis say little."]}, "run_times": {"this_property": ["r²SCAN+rVV10 single point with electric field gradients (42 atoms, 96 k-points): 19 s on 16 vCPUs (AMD EPYC).", "r²SCAN+rVV10 single point (42 atoms, 96 k-points): 40 s on 16 vCPUs (Intel Xeon).", "Together these used 16 vCPU-minutes."]}}